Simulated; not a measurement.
{"formula": "SrPtAgAl5", "space_group": "Imm2", "property": "electric field gradients and quadrupole couplings", "method": {"name": "r²SCAN", "program": "dft", "known_error": "In our tests on 74 crystals, 83 quadrupole couplings of various elements lay typically 10% from the measured ones, and within 25% four times in five, though small ones can be far off."}, "notes": ["Spin–orbit coupling is left out, which can move the gradients at and beside Pt. In our tests it moved some heavy elements' by next to nothing, and Bi's in Bi₂Se₃ by over half."], "caution": "Some of these results are doubtful; see the notes after them.", "values": {"sites": null}, "structure": {"cell": {"a": 4.139, "b": 7.432, "c": 10.04}, "sites": [["Sr", "2a", 0, 0, 0], ["Pt", "2b", 0, 0.5, 0.2409], ["Ag", "2b", 0, 0.5, 0.7538], ["Al", "2b", 0, 0.5, 0.0009], ["Al", "4d", 0, 0.1806, 0.6547], ["Al", "4d", 0, 0.1938, 0.3545]], "relaxed_in": "r²SCAN", "starting_structure": "a calculated one from the Open Quantum Materials Database"}, "ground_state": {"method": "r²SCAN", "program": "dft", "energy_above_hull_meV_per_atom": 31, "magnetic_order": "none"}, "notes_on_the_results": {"notes": ["The gradients are for atoms at rest. Vzz is the tensor's principal value of largest size, in 10²¹ V/m², and η its asymmetry. A site's number counts its element's sites in the structure's order. None is given as a value, since a gradient at Pt didn't settle.", "The gradient at Pt didn't settle, since its Vzz of about −0.63 changes by 0.22 on a coarser mesh of k-points.", "Vzz at other sites: Sr +6.52, Ag +1.83, Al1 −3.96, Al2 +1.85 (with η = 0.89, so of unsure sign), Al3 −1.94.", "At another element's site that isn't called unsure, a coarser mesh of k-points may change the gradient by up to a quarter, or by 0.04 × 10²¹ V/m² where it is small."]}, "run_times": {"this_property": ["r²SCAN single point with electric field gradients, 2 runs (8 atoms, 800 eV cutoff): 44 s (1,215 k-points) and 78 s (2,560 k-points) on 16 vCPUs (AMD EPYC)."]}}